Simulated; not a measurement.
{"formula": "MgPt5Te", "space_group": "P4/mmm", "property": "orbital make-up of the electronic states", "method": {"name": "r²SCAN, with Löwdin's projections of the states", "program": "our DFT code", "known_error": "In our tests on 61 crystals, our DFT code and VASP agreed within 0.05 eV on a centre and 1 point on a share nine times in ten, but another choice of orbitals often changes a share by 10 to 60% of itself, and typically moves a centre by 0.1 eV, or by 0.3 for an early metal's d and 0.7 for a metal's p."}, "notes": ["Our DFT code projects the states on free atoms' orbitals, made orthogonal by Löwdin's method, and our own script averages over energy, so counts and shares are approximate.", "A shell's centre is the mean energy of the middle 80% of its filled states, over all its element's atoms, and its marks are the means around their 10% and 90% points. Its count includes its share of the bonds, so a formally empty shell has one too.", "Energies are from the Fermi level, and states are counted down to −12 eV, or −17 for Te 5s and Te 5p. A shell may have gaps between its marks, so its centre is a mean and needn't be a level. Weight in a distant band can pull a mark far out, and the centre too.", "Densities of states are of both spins, and are converged to about 5%, except beside narrow peaks and in dips. Those at the Fermi level are averaged over about 0.1 eV, so beside a steep edge they take in its tail.", "The rest of the states lies in shells that aren't named, such as most elements' outer s, or in no orbital, as between the atoms. Most metals' empty p shells aren't projected on, so their neighbours' counts and shares take in part of that weight.", "These states are calculated without spin–orbit coupling, which would split Pt 5d and Te 5p."], "structure": {"cell": {"a": 3.987, "c": 7.512}, "sites": [["Mg", "1a", 0, 0, 0], ["Pt", "1c", 0.5, 0.5, 0], ["Pt", "4i", 0, 0.5, 0.2582], ["Te", "1d", 0.5, 0.5, 0.5]], "relaxed_in": "r²SCAN", "starting_structure": "a calculated one from the Open Quantum Materials Database"}, "values": {"filled_shells": {"Pt 5d": {"electrons_per_atom": 9.1, "centre_eV": -3.48, "lower_mark_eV": -5.8, "upper_mark_eV": -1.4}, "Te 5s": {"electrons_per_atom": 1.7, "centre_eV": -13.44, "lower_mark_eV": -14.3, "upper_mark_eV": -6.2}, "Te 5p": {"electrons_per_atom": 4.0, "centre_eV": -5.77, "lower_mark_eV": -8.0, "upper_mark_eV": -1.6}}, "states_at_the_fermi_level_per_eV_per_atom": 0.18, "mean_states_per_eV_per_atom_in_ranges_from_the_fermi_level": {"−1.5 to 0 eV": 0.58, "−0.3 to 0 eV": 0.16, "0 to 0.3 eV": 0.39, "0 to 1.5 eV": 0.43}, "shares_at_the_fermi_level_percent": {"Pt 5d": 75, "Te 5p": 5, "Te 5s": 2, "the rest": 17}, "states_at_the_fermi_level_per_eV_per_atom_of_its_element": {"Pt 5d": 0.19, "Te 5s": 0.027, "Te 5p": 0.067}}, "ground_state": {"method": "r²SCAN", "program": "our DFT code", "energy_above_hull_meV_per_atom": 33, "magnetic_order": "none"}, "notes_on_the_results": {"notes": ["Within 1.5 eV of the Fermi level the density of states, per eV and atom and averaged over about 0.1 eV, is highest (1.12) at the lower end of that range. Within 1.5 eV of the Fermi level it is lowest (0.14) at −0.10 eV."]}, "run_times": {"this_property": ["Our DFT code, r²SCAN single point with density of states (7 atoms, 405 k-points, 2,601-point k-mesh for the density of states): 36 s on 4 vCPUs (AMD EPYC)."]}}